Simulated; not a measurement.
{"formula": "W2MoS6", "space_group": "P3m1", "property": "relaxed structure and formation energy", "method": {"name": "r²SCAN+rVV10", "program": "our DFT code", "known_error": "On layered crystals in our tests, it missed measured formation enthalpies by 0.08 eV per atom and volumes by 1.9% on average. Its competing phases and elements may have used any of our builds. Put on one zero, their energies agreed within 0.13 meV per atom in nine of ten, but about one magnetic run in fifty ended in another state."}, "notes": ["The values with spin–orbit coupling rest on a further run, with no atom moved. All the others leave it out. In our tests on six compounds, our DFT code and VASP differed by 0.01 eV per atom on average in the coupling's effect on the formation energy.", "The hull is built from a list of measured and predicted phases of these elements, in the same method. Most of those were relaxed by a learned potential and then loosely by DFT, which in a few left the potential's cell as it was.", "In our tests the cohesive energies of 22 transition metals missed by 0.4 eV per atom on average, and a compound carries its elements' errors in proportion.", "A label such as W1 counts that element's sites, in the structure's order.", "The formation energy is relative to bcc W, bcc Mo and orthorhombic S₈."], "caution": "Some of these results are doubtful; see the notes after them.", "structure": {"cell": {"a": 3.17, "c": 19.295}, "sites": [["W", "1a", 0, 0, 0], ["W", "1b", "1/3", "2/3", 0.3237], ["Mo", "1a", 0, 0, 0.6467], ["S", "1a", 0, 0, 0.2427], ["S", "1a", 0, 0, 0.4047], ["S", "1b", "1/3", "2/3", 0.081], ["S", "1b", "1/3", "2/3", 0.566], ["S", "1b", "1/3", "2/3", 0.7274], ["S", "1b", "1/3", "2/3", 0.919]], "relaxed_in": "r²SCAN+rVV10", "before_relaxation": {"source": "a calculated one from the Alexandria database", "space_group": "P3m1", "cell": {"a": 3.19, "c": 21.49}, "sites": [["W", "1a", 0, 0, 0], ["W", "1b", "1/3", "2/3", 0.3298], ["Mo", "1a", 0, 0, 0.6561], ["S", "1a", 0, 0, 0.2567], ["S", "1a", 0, 0, 0.403], ["S", "1b", "1/3", "2/3", 0.0732], ["S", "1b", "1/3", "2/3", 0.5833], ["S", "1b", "1/3", "2/3", 0.7289], ["S", "1b", "1/3", "2/3", 0.9268]]}}, "values": {"formation_energy_eV_per_atom": -0.933, "energy_above_hull_meV_per_atom": 8, "cohesive_energy_eV_per_atom": 5.52, "band_gap_eV": 1.01, "gap_is_direct": false, "least_direct_gap_eV": 1.56, "density_g_per_cm3": 6.49, "volume_Å3_per_atom": 18.66, "magnetic_order": "none", "formation_energy_with_spin_orbit_eV_per_atom": -0.916, "band_gap_with_spin_orbit_eV": 0.99, "least_direct_gap_with_spin_orbit_eV": 1.37, "dimensions_of_bonding": 2, "is_polar": true, "nearest_neighbours_Å": {"Mo–S": 2.4, "W–S": 2.41}, "neighbours": {"W1 and W2": "6 S at 2.41 Å and 6 W at 3.17 Å [WS₆ trigonal prism]", "Mo": "6 S at 2.40 Å and 6 Mo at 3.17 Å [MoS₆ trigonal prism]", "S1, S2, S3 and S6": "3 W at 2.41 Å", "S4 and S5": "3 Mo at 2.40 Å"}, "lowest_mixture_of_other_formulas": [{"formula": "WS2", "space_group": "P6_3/mmc", "share_of_atoms": 0.667, "formation_energy_eV_per_atom": -0.916, "structure_is_from": "the Materials Project"}, {"formula": "MoS2", "space_group": "P6_3/mmc", "share_of_atoms": 0.333, "formation_energy_eV_per_atom": -0.991, "structure_is_from": "the Materials Project"}], "energy_above_that_mixture_meV_per_atom": 8}, "notes_on_the_results": {"notes": ["DFT reaches this structure both by itself and after a learned potential has taken the relaxation's first steps. No distortion of lower symmetry was looked for, except any that an order of spins or orbitals brings, so the crystal may be unstable against one.", "In a separate calculation of its elastic constants at 0 K, a strain lowered the structure's energy, so it came out mechanically unstable. These values are for it undistorted.", "Through its 6 S, each W shares edges with 6 W. Through its 6 S, Mo shares edges with 6 Mo.", "The strongest bonds, judged by their lengths, form layers, and the shortest contact between those is S–S at 3.61 Å.", "Another structure of this formula, one from the Materials Project in space group P-6m2, is level with the crystal, and has nearly the same volume.", "No moments survive from a start with parallel spins.", "The band gap is indirect, from A to K. The least direct gap lies at H.", "At its size, the gap in r²SCAN+rVV10 is typically 20 to 40% too narrow, by our tests, and can be under half the real one."]}, "run_times": {"relaxation_and_ground_state": ["The learned potential PET-MAD, first guess at the structure, which DFT may not use (9 atoms): 16 s on 4 vCPUs (AMD EPYC).", "Our DFT code, r²SCAN+rVV10 single point, 3 runs (9 atoms): from 5 s (36 k-points) to 18 s (98 k-points, spin-polarised) on 4 vCPUs (AMD EPYC), summing to 38 s.", "Our DFT code, r²SCAN+rVV10 relaxation, 3 runs (9 atoms): from 12 s (36 k-points, 6 steps) to 22 s (98 k-points, 7 steps) on 4 vCPUs (AMD EPYC), summing to 46 s.", "Our DFT code, r²SCAN+rVV10 relaxation (9 atoms, 288 k-points, 2 steps): 8 s on 16 vCPUs (AMD EPYC).", "Our DFT code, r²SCAN+rVV10 single point with band energies, 2 runs (9 atoms, 98 k-points): 7 s (bands at 16 k-points) and 18 s (bands at 72 k-points) on 4 vCPUs (AMD EPYC).", "Our DFT code, r²SCAN+rVV10+SOC single point with band energies (9 atoms, 36 k-points, bands at 11 k-points): 6 s on 16 vCPUs (AMD EPYC).", "Together these used 12 vCPU-minutes."]}}